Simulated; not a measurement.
{"formula": "Fe5V14O32", "space_group": "P1", "property": "relaxed structure and formation energy", "method": {"name": "r²SCAN+U (U = 2.5 eV on Fe and 1 eV on V)", "program": "dft", "known_error": "On oxides and halides with a U in our tests, it missed measured formation enthalpies by 0.03 eV per atom and volumes by 1% on average. Its competing phases and elements may have used any of our builds. Put on one zero, their energies agreed within 0.13 meV per atom in nine of ten, but about one magnetic run in fifty ended in another state."}, "notes": ["A learned potential took the relaxation's first steps, and DFT finished it. No distortion of lower symmetry was looked for, except any that an order of spins or orbitals brings, so the crystal may be unstable against one.", "The hull is built from a list of measured and predicted phases of these elements, in the same method. Most of those were relaxed by a learned potential and then loosely by DFT, which in a few left the potential's cell as it was.", "The energies of the metals with a U, and of O₂, F₂ and Cl₂, each have a shift that is fitted to measured formation enthalpies.", "A label such as Fe1 counts that element's sites, in the structure's order.", "The formation energy is relative to Fe's fitted energy, V's fitted energy and O₂'s fitted energy.", "r²SCAN+U can choose the wrong magnetic order, or give one to a crystal that really has none."], "caution": "Some of these results are doubtful; see the notes after them.", "structure": {"cell": {"a": 5.816, "b": 5.873, "c": 18.499, "alpha": 90.33, "beta": 89.88, "gamma": 119.47}, "sites": [["Fe", "1a", 0, 0, 0], ["Fe", "1a", 0.0062, 1.0012, 0.3027], ["Fe", "1a", 0.678, 0.3373, 0.05], ["Fe", "1a", 0.6754, 0.3377, 0.2514], ["Fe", "1a", 0.9984, 0.9849, 0.7905], ["V", "1a", 0.0187, 1.0058, 0.5019], ["V", "1a", 0.0149, 0.5011, 0.8814], ["V", "1a", 0.0274, 0.5085, 0.3911], ["V", "1a", 0.1678, 0.3481, 0.6456], ["V", "1a", 0.1793, 0.8323, 0.1352], ["V", "1a", 0.176, 0.3462, 0.1415], ["V", "1a", 0.4926, 0.4969, 0.8901], ["V", "1a", 0.5108, 0.9925, 0.3905], ["V", "1a", 0.4901, 0.9842, 0.8913], ["V", "1a", 0.5075, 0.5106, 0.3898], ["V", "1a", 0.6541, 0.2987, 0.7419], ["V", "1a", 0.6515, 0.8171, 0.6309], ["V", "1a", 0.6626, 0.8348, 0.1421], ["V", "1a", 0.6668, 0.3419, 0.5527], ["O", "1a", 0.0115, 0.001, 0.192], ["O", "1a", 0.0096, 0.4863, 0.1897], ["O", "1a", 0.1607, 0.333, 0.4396], ["O", "1a", 0.1784, 0.8421, 0.4375], ["O", "1a", 0.1883, 0.8475, 0.9391], ["O", "1a", 0.1922, 0.3359, 0.9391], ["O", "1a", 0.2996, 0.1518, 0.0744], ["O", "1a", 0.3074, 0.196, 0.5659], ["O", "1a", 0.3407, 0.6786, 0.3338], ["O", "1a", 0.3466, 0.6601, 0.0846], ["O", "1a", 0.355, 0.6729, 0.8333], ["O", "1a", 0.367, 0.1791, 0.8224], ["O", "1a", 0.3552, 0.6791, 0.5901], ["O", "1a", 0.3867, 0.1897, 0.3263], ["O", "1a", 0.5154, 0.4984, 0.1869], ["O", "1a", 0.5146, 0.4855, 0.6881], ["O", "1a", 0.5252, 1.0019, 0.1907], ["O", "1a", 0.5375, 0.0187, 0.6983], ["O", "1a", 0.6814, 0.3338, 0.9393], ["O", "1a", 0.6789, 0.8341, 0.9361], ["O", "1a", 0.6798, 0.3354, 0.4469], ["O", "1a", 0.6891, 0.8605, 0.4384], ["O", "1a", 0.8179, 0.6258, 0.8212], ["O", "1a", 0.82, 0.174, 0.8234], ["O", "1a", 0.827, 0.7024, 0.5628], ["O", "1a", 0.827, 0.1946, 0.324], ["O", "1a", 0.8277, 0.6276, 0.326], ["O", "1a", 0.8495, 0.1529, 0.5749], ["O", "1a", 0.8569, 0.7116, 0.0734], ["O", "1a", 0.8593, 0.1466, 0.0741], ["O", "1a", 0.9888, 0.0011, 0.6922], ["O", "1a", 0.9885, 0.4545, 0.6951]], "relaxed_in": "r²SCAN+U (U = 2.5 eV on Fe and 1 eV on V)", "before_relaxation": {"source": "a calculated one from the Materials Project", "space_group": "P1", "cell": {"a": 5.918, "b": 5.924, "c": 18.87, "alpha": 90.32, "beta": 90.09, "gamma": 118.93}, "sites": [["Fe", "1a", 0, 0, 0], ["Fe", "1a", 0.0014, 0.997, 0.301], ["Fe", "1a", 0.6635, 0.3326, 0.0532], ["Fe", "1a", 0.6717, 0.3345, 0.2479], ["Fe", "1a", 0.9959, 0.9891, 0.7958], ["V", "1a", 0.0011, 0.9986, 0.5018], ["V", "1a", 0.0095, 0.5005, 0.8939], ["V", "1a", 0.0167, 0.5062, 0.3942], ["V", "1a", 0.1626, 0.3576, 0.6514], ["V", "1a", 0.1702, 0.8287, 0.1392], ["V", "1a", 0.1725, 0.3481, 0.1407], ["V", "1a", 0.4935, 0.5047, 0.8902], ["V", "1a", 0.4988, 0.9914, 0.393], ["V", "1a", 0.4994, 0.9911, 0.8945], ["V", "1a", 0.4997, 0.5057, 0.3933], ["V", "1a", 0.6522, 0.3077, 0.7501], ["V", "1a", 0.6521, 0.8245, 0.6395], ["V", "1a", 0.653, 0.8284, 0.1404], ["V", "1a", 0.6559, 0.3427, 0.5545], ["O", "1a", 0.0003, 0.0022, 0.2], ["O", "1a", 0.0077, 0.4899, 0.1909], ["O", "1a", 0.1538, 0.3348, 0.4438], ["O", "1a", 0.1628, 0.8374, 0.4436], ["O", "1a", 0.1637, 0.8374, 0.9408], ["O", "1a", 0.1672, 0.3297, 0.9438], ["O", "1a", 0.2866, 0.1473, 0.078], ["O", "1a", 0.3201, 0.1891, 0.5674], ["O", "1a", 0.3262, 0.6734, 0.3391], ["O", "1a", 0.339, 0.6573, 0.0849], ["O", "1a", 0.3451, 0.654, 0.8377], ["O", "1a", 0.3602, 0.1785, 0.8233], ["O", "1a", 0.3595, 0.6775, 0.5948], ["O", "1a", 0.3605, 0.1768, 0.3313], ["O", "1a", 0.5016, 0.4993, 0.188], ["O", "1a", 0.5055, 0.4918, 0.6945], ["O", "1a", 0.5112, 0.9911, 0.1904], ["O", "1a", 0.5438, 0.0294, 0.7011], ["O", "1a", 0.6603, 0.3445, 0.9434], ["O", "1a", 0.6705, 0.8331, 0.9441], ["O", "1a", 0.672, 0.3318, 0.4521], ["O", "1a", 0.6722, 0.8469, 0.4445], ["O", "1a", 0.8163, 0.628, 0.8226], ["O", "1a", 0.8169, 0.1766, 0.8262], ["O", "1a", 0.822, 0.685, 0.5693], ["O", "1a", 0.8256, 0.1813, 0.3304], ["O", "1a", 0.827, 0.6406, 0.3324], ["O", "1a", 0.8484, 0.1574, 0.5767], ["O", "1a", 0.8501, 0.7119, 0.0775], ["O", "1a", 0.8546, 0.1454, 0.0761], ["O", "1a", 0.9861, 0.007, 0.6958], ["O", "1a", 0.9866, 0.4655, 0.6991]]}}, "values": {"formation_energy_eV_per_atom": -2.26, "energy_above_hull_meV_per_atom": 48, "band_gap_eV": 0.0, "states_at_fermi_level_per_eV_per_atom": 0.13, "unenhanced_sommerfeld_coefficient_mJ_per_K2_per_mol_of_atoms": 0.3, "density_g_per_cm3": 4.54, "volume_Å3_per_atom": 10.79, "magnetic_order": "ferrimagnetic", "kind_of_order_is_decided_in_this_method": false, "net_moment_μB_per_formula_unit": 9.89, "dimensions_of_bonding": 3, "is_polar": true, "nearest_neighbours_Å": {"V–O": 1.64, "Fe–O": 1.82}, "neighbours": {"Fe1 and Fe4": "6 O at 1.99 to 2.06 Å [FeO₆ octahedron, angles 78 to 98°]", "Fe2 and Fe3": "4 O at 1.92 to 2.05 Å [FeO₄ tetrahedron, angles 102 to 118°]", "Fe5": "4 O at 1.82 to 1.96 Å [FeO₄ tetrahedron, angles 104 to 113°]", "V1, V2, V5 and V10": "6 O at 1.90 to 2.09 Å [VO₆ octahedron, angles 79 to 103°]", "V3, V6, V7, V8, V9 and V13": "6 O at 1.77 to 2.10 Å [VO₆ octahedron, uneven bonds, angles 77 to 105°]", "V4 and V11": "6 O (1 at 1.64 to 1.72 and 5 at 1.90 to 2.22 Å) [VO₆ octahedron, uneven bonds, angles 76 to 109°]", "V12": "6 O (1 at 1.68 and 5 at 1.93 to 2.05 Å) [VO₆ octahedron, uneven bonds, angles 80 to 101°]", "V14": "4 O at 1.84 to 1.96 Å [VO₄, with angles of 97, 100, 110 and 122°]", "O1 and O19": "3 V at 1.99 to 2.00 Å and 1 Fe at 2.05 Å", "O2, O5, O6 and O17": "2 V (1 at 1.77 to 1.78 and 1 at 2.03 to 2.06 Å) and 1 Fe at 2.04 to 2.06 Å", "O3, O4, O8, O9, O10 and O11": "3 V at 1.81 to 2.08 Å", "O7, O14, O26, O27, O29 and O30": "2 Fe at 1.92 to 2.05 Å and 2 V at 2.00 to 2.05 Å", "O12, O23 and O24": "1 Fe at 1.92 to 1.96 Å and 3 V at 1.98 to 2.22 Å", "O13": "2 V at 1.68 and 1.99 Å (100° apart)", "O15, O20 and O31": "2 V at 1.91 to 2.05 Å and 1 Fe at 1.82 to 2.02 Å", "O16 and O22": "3 V at 1.81 to 2.04 Å", "O18": "2 V at 1.64 and 2.04 Å (142° apart)", "O21 and O28": "4 V at 1.92 to 2.09 Å", "O25": "3 V (1 at 1.85, 1 at 1.93 and 1 at 1.94 Å)", "O32": "2 V at 1.72 and 1.90 Å (137° apart)"}, "shortest_distances_of_other_pairs_Å": {"V–V": 2.79, "Fe–V": 3.06, "Fe–Fe": 3.45}, "lowest_mixture_of_other_formulas": [{"formula": "V5O9", "space_group": "P-1", "share_of_atoms": 0.48, "formation_energy_eV_per_atom": -2.498}, {"formula": "V3O5", "space_group": "P-1", "share_of_atoms": 0.275, "formation_energy_eV_per_atom": -2.519, "structure_is_from": "the Materials Project"}, {"formula": "Fe2O3", "space_group": "R-3c", "share_of_atoms": 0.245, "formation_energy_eV_per_atom": -1.703, "structure_is_from": "the Materials Project"}], "energy_above_that_mixture_meV_per_atom": 48}, "notes_on_the_results": {"notes": ["The states at the Fermi level are averaged over about 0.1 eV. Its bands overlap so little that this average may be what gives it most of them, so they and the Sommerfeld coefficient are only rough.", "Through their 6 O, Fe1 and Fe4 each share edges with 3 V, and corners with 3 Fe (Fe–O–Fe 123 to 126°) and 6 V. Through their 4 O, Fe2 and Fe3 each share corners with 3 Fe (Fe–O–Fe 123 to 126°) and 9 V. Through its 4 O, Fe5 shares corners with 11 V. Through its 4 to 6 O, each V shares edges with 0 to 1 Fe and 0 to 5 V, and corners with 0 to 5 Fe and 0 to 10 V (V–O–V 114 to 142°).", "No other structure of this formula was found to lie lower.", "The magnetic order is undecided, since the lowest states are too close to rank with confidence.", "Occupations of the d shells' natural orbitals, out of 1 for each spin, with U = 2.5 eV on Fe and 1 eV on V: Fe1, majority 1.00 × 3, 0.99 × 2 and minority 0.27, 0.26, 0.10, 0.08, 0.07; Fe2, majority 1.00, 0.99 × 3, 0.98 and minority 0.95, 0.11, 0.10, 0.07, 0.05; Fe3, majority 1.00, 0.99 × 2, 0.98 × 2 and minority 0.98, 0.10, 0.09, 0.07, 0.04; Fe4, majority 1.00 × 3, 0.99 × 2 and minority 0.28, 0.26, 0.09, 0.07 × 2. Other sites are left out.", "The electrons with a U may settle in several states, and this is the lowest that a search found in this cell.", "Any gap is under 0.05 eV, as the valence and conduction bands touch or nearly do. They are at most 0.02 eV apart.", "The crystal comes out as a metal with its U, which suits insulators: a U favours moments, and an order of charges or orbitals that would open a gap can be missed."]}, "run_times": {"relaxation_and_ground_state": ["The learned potential PET-OMat, first guess at the structure, which DFT may not use (51 atoms): 24 s on 4 vCPUs (AMD EPYC).", "r²SCAN+U single point, 144 runs: from 43 s (51 atoms, 16 k-points, spin-polarised) to 39 min (51 atoms, 216 k-points, spin-polarised) on 16 vCPUs, summing to 7.4 h.", "r²SCAN+U search for the lowest filling of the orbitals, 2 runs (51 atoms, 9 k-points, spin-polarised, light settings): 1.9 to 24 min each on 16 vCPUs (Intel Xeon).", "r²SCAN+U relaxation, 7 runs (spin-polarised): from 6.1 min (51 atoms, 84 k-points, 2 steps) to 93 min (102 atoms, 24 k-points, 18 steps) on 16 vCPUs, summing to 3.6 h.", "r²SCAN+U relaxation (102 atoms, 49 k-points, spin-polarised, 11 steps): 37 min on 32 vCPUs (Intel Xeon).", "r²SCAN+U single point, 3 runs (spin-polarised, light settings): from 5.5 min (51 atoms, 40 k-points) to 46 min (102 atoms, 25 k-points) on 16 vCPUs (Intel Xeon), summing to 62 min.", "r²SCAN+U single point, 2 runs (spin-polarised, light settings): 36 min (51 atoms, 50 k-points) and 74 min (102 atoms, 20 k-points) on 32 vCPUs (Intel Xeon).", "r²SCAN+U single point, with its SCF unconverged, 2 runs (spin-polarised, light settings): 21 min (51 atoms, 50 k-points) and 24 min (102 atoms, 20 k-points) on 16 vCPUs (Intel Xeon).", "r²SCAN+U relaxation, with its SCF unconverged (51 atoms, 72 k-points, spin-polarised): 35 min on 16 vCPUs (Intel Xeon).", "r²SCAN+U relaxation (51 atoms, 72 k-points, spin-polarised, 27 steps): 3.9 h on 32 vCPUs (AMD EPYC).", "r²SCAN+U single point with band energies, 3 runs (51 atoms, 216 k-points, spin-polarised): from 9.8 min (bands at 29 k-points) to 23 min (bands at 250 k-points) on 16 vCPUs (Intel Xeon), summing to 44 min.", "Together these used 435 vCPU-hours."]}}